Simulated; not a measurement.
{"formula": "NiGe64", "space_group": "R-3m", "property": "Bader charges", "method": {"name": "r²SCAN, with Bader's analysis of the density", "program": "our DFT code", "known_error": "In our tests on over 100 crystals, our DFT code's and VASP's mean charges of an element differed by 0.01 e in the median, and by about 0.3 e at most, in perchlorates, where our DFT code's match a calculation with all the electrons."}, "notes": ["Sites are numbered by element in the order of the structure's list, and are given only where an element's atoms differ by 0.05 e or more.", "A Bader charge is not an oxidation state: in a salt it's usually smaller, and in an alloy it also counts how the atoms share the space.", "Our own script averages the atoms' charges, and gives any maximum of the density on a bond between two like atoms of a non-metal or metalloid to those atoms.", "The remaining notes are on the crystal's structure and ground state.", "In an intermetallic compound, boride, carbide or silicide of a transition metal, the gap in r²SCAN can be too wide as well as too narrow."], "structure": {"cell": {"a": 16.068, "c": 19.728}, "sites": [["Ni", "3a", 0, 0, 0], ["Ge", "6c", 0, 0, 0.1866], ["Ge", "6c", 0, 0, 0.3117], ["Ge", "18h", 0.0832, 0.9168, 0.354], ["Ge", "18h", 0.0832, 0.9168, 0.4788], ["Ge", "18h", 0.0838, 0.9162, 0.8534], ["Ge", "18h", 0.0851, 0.9149, 0.9778], ["Ge", "18h", 0.1665, 0.8335, 0.1475], ["Ge", "18h", 0.1663, 0.8337, 0.6438], ["Ge", "36i", 0.0003, 0.2503, 0.687], ["Ge", "36i", 0.0005, 0.2505, 0.8116]], "relaxed_in": "r²SCAN", "starting_structure": "a calculated one from the Open Quantum Materials Database"}, "values": {"mean_charges_e": {"Ni": -0.06, "Ge": 0.0}, "charges_of_unlike_sites_e": {"Ge1": 0.01, "Ge2": 0.0, "Ge3": 0.0, "Ge4": 0.0, "Ge5": 0.01, "Ge6": -0.03, "Ge7": 0.0, "Ge8": 0.03, "Ge9": 0.0, "Ge10": 0.0}, "mean_basin_volumes_Å3": {"Ni": 14.5, "Ge": 22.7}}, "ground_state": {"method": "r²SCAN", "program": "our DFT code", "energy_above_hull_meV_per_atom": 29, "magnetic_order": "none"}, "run_times": {"this_property": ["Our DFT code, r²SCAN single point with Bader charges (65 atoms, 80 k-points): 3.0 min on 16 vCPUs (Intel Xeon)."]}}